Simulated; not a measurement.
{"formula": "Cs2Sb", "space_group": "Pnma", "property": "relaxed structure and ground state", "method": {"name": "vdW-DF2", "program": "VASP 6.6.1", "in_general": "The crystal is relaxed with density functional theory in VASP, a plane-wave PAW code, using vdW-DF2, a nonlocal van der Waals functional, with spin. DFT starts from a learned potential's guess (PET-MAD or PET-OMat) where that lies near the starting structure, and from the starting structure too where the guess goes far. A few collinear magnetic orders are tried wherever a moment survives, and the relaxation keeps the starting symmetry unless such an order lowers it. All this is at 0 K, for perfectly ordered crystals, without zero-point energy, spin–orbit coupling or a Hubbard U. VASP gives the energies, forces and stresses, and our own optimiser moves the atoms and the cell, with the stress corrected for the finite cutoff."}, "values": {"volume_Å3_per_atom": 53.82, "density_g_per_cm3": 3.99, "formation_energy_eV_per_atom": -0.518, "band_gap_eV": 0.0, "magnetic_order": "none"}, "structure": {"cell": {"a": 16.939, "b": 6.588, "c": 11.575}, "sites": [["Cs", "4c", 0.0089, 0.25, 0.1643], ["Cs", "4c", 0.2037, 0.25, 0.8994], ["Cs", "4c", 0.2555, 0.25, 0.2327], ["Cs", "4c", 0.4407, 0.25, 0.9101], ["Sb", "4c", 0.1649, 0.25, 0.557], ["Sb", "4c", 0.3472, 0.25, 0.5855]], "relaxed_in": "vdW-DF2", "starting_structure": "a measured one from the Crystallography Open Database", "before_relaxation": {"space_group": "Pnma", "cell": {"a": 15.985, "b": 6.319, "c": 10.995}, "sites": [["Cs", "4c", 0.0065, 0.25, 0.1743], ["Cs", "4c", 0.2044, 0.25, 0.9059], ["Cs", "4c", 0.2561, 0.25, 0.2398], ["Cs", "4c", 0.4393, 0.25, 0.9136], ["Sb", "4c", 0.1618, 0.25, 0.5629], ["Sb", "4c", 0.3436, 0.25, 0.5916]]}}, "measured": ["Measured at an unlisted temperature: a = 15.985 Å, b = 6.319 Å and c = 10.995 Å (Hirschle and Röhr, Zeitschrift für anorganische und allgemeine Chemie 626, 1992, 2000; COD 1526333). The relaxed volume is 16.3% larger. In the measured cell, the relaxed fractional coordinates put every atom within 0.12 Å of its measured place."], "notes_on_the_results": {"notes": ["Relaxed Cs₂Sb: space group Pnma, 24 atoms in the primitive cell, 53.82 Å³ per atom, 3.99 g/cm³", "Neighbours: Cs1 has 3 Sb (1 at 3.98 and 2 at 4.20 Å) and 10 Cs at 4.25 to 5.06 Å. Cs2 has 7 Cs (4 at 3.88 to 4.02 and 3 at 4.50 to 4.94 Å) and 6 Sb (1 at 4.02, 2 at 4.03 and 3 at 4.37 Å). Cs3 has 6 Cs at 3.88 to 4.88 Å and 6 Sb (1 at 4.06, 4 at 4.10 and 1 at 4.37 Å). Cs4 has 4 Sb (1 at 3.82, 1 at 4.08 and 2 at 4.12 Å) and 9 Cs at 4.02 to 5.11 Å. Sb1 has 1 Sb at 3.11 Å and 9 Cs at 3.82 to 4.37 Å. Sb2 has 1 Sb at 3.11 Å and 10 Cs at 3.98 to 4.37 Å.", "DFT ends in this structure both from the starting structure and from a learned potential's guess.", "Formation energy: −0.518 eV per atom, from bcc Cs (space group Im-3m) and rhombohedral Sb (space group R-3m).", "Magnetism: no moments survive from a start with parallel spins.", "Band gap (vdW-DF2): none, or under 0.05 eV, as the valence and conduction bands touch or nearly do. They are at most 0.03 eV apart, and the search goes no further. The density of states at the Fermi level, averaged over about 0.1 eV, is 0.08 per eV per atom."]}, "run_times": {"this_calculation": ["VASP, vdW-DF2 single point, 2 runs (24 atoms, 6 k-points, spin-polarised, light settings): 7.0 to 7.1 min each on 32 vCPUs.", "The learned potential PET-OMat, finite-difference Hessian to precondition DFT's relaxation, 4 runs (24 atoms): 8 to 13 s each on 4 vCPUs (AMD EPYC), summing to 43 s.", "VASP, vdW-DF2 relaxation, 4 runs (24 atoms): from 11 min (8 k-points, 3 steps) to 60 min (24 k-points, 10 steps) on 32 vCPUs (AMD EPYC), summing to 2.0 h.", "VASP, vdW-DF2 single point with band energies (24 atoms, 36 k-points, bands at 57 k-points): 42 min on 32 vCPUs (AMD EPYC).", "Together these used 93 vCPU-hours."]}}